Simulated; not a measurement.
{"formula": "Zr8C5N3", "space_group": "R-3m", "property": "shifts of the vibrations at Γ with pressure", "method": {"name": "harmonic modes at Γ, from force constants by perturbation theory in r²SCAN, in cells with 2% less and more volume, with the shape and atoms relaxed", "program": "The DFT code, with our own scripts for the modes and their slopes", "known_error": "In our only test on a metal, Sb, the slope was nearly twice the measured one, while in 14 insulators without moments, half of 62 measured slopes, all under 10 cm⁻¹ per GPa, were met within 0.4."}, "notes": ["A Grüneisen parameter is −d ln ν/d ln V, and a slope is that times the frequency over the bulk modulus, both at zero pressure and 0 K.", "In our tests, two codes' Grüneisen parameters differed by up to 0.15 for lines above 170 cm⁻¹, and mostly by up to 0.4 for those from 90 to 150, and none under 90 was compared. For a line near 90 cm⁻¹ that pressure softens fast, they were −5.9 and −4.4.", "In our tests on 20 non-magnetic metals in r²SCAN, 1.5 times the k-points along each axis changed the highest line's Grüneisen parameter by 3% or less in 18, and by 10 and 14% in the other two.", "The k-points can move a metal's low modes far: in our tests a denser mesh raised one by half in one metal, and made a large imaginary one real in another."], "caution": "Some of these results are doubtful; see the notes after them.", "values": {"highest_mode_slope_cm-1_per_GPa": 3.2, "highest_mode_gruneisen_parameter": 1.19, "least_gruneisen_parameter_of_modes_from_50_cm-1": 1.19, "modes": [{"frequency_cm-1": 161, "symmetry": "A2g", "allowed_in": "neither Raman nor infrared", "gruneisen_parameter": 2.5, "slope_cm-1_per_GPa": 1.6, "kinetic_energy_and_motion": "Zr 100%"}, {"frequency_cm-1": 162, "symmetry": "Eg", "allowed_in": "Raman", "gruneisen_parameter": 2.4, "slope_cm-1_per_GPa": 1.6, "kinetic_energy_and_motion": "Zr 100%"}, {"frequency_cm-1": 165, "symmetry": "Eg", "allowed_in": "Raman", "gruneisen_parameter": 2.4, "slope_cm-1_per_GPa": 1.6, "kinetic_energy_and_motion": "Zr 100%"}, {"frequency_cm-1": 169, "symmetry": "A1g", "allowed_in": "Raman", "gruneisen_parameter": 2.2, "slope_cm-1_per_GPa": 1.6, "kinetic_energy_and_motion": "Zr 100%"}, {"frequency_cm-1": 183, "symmetry": "Eg", "allowed_in": "Raman", "gruneisen_parameter": 2.18, "slope_cm-1_per_GPa": 1.6, "kinetic_energy_and_motion": "Zr 100%"}, {"frequency_cm-1": 211, "symmetry": "Eu", "allowed_in": "infrared", "gruneisen_parameter": 1.58, "slope_cm-1_per_GPa": 1.4, "kinetic_energy_and_motion": "Zr 99%"}, {"frequency_cm-1": 212, "symmetry": "A1u", "allowed_in": "neither Raman nor infrared", "gruneisen_parameter": 1.62, "slope_cm-1_per_GPa": 1.4, "kinetic_energy_and_motion": "Zr 100%"}, {"frequency_cm-1": 213, "symmetry": "A2u", "allowed_in": "infrared", "gruneisen_parameter": 1.46, "slope_cm-1_per_GPa": 1.3, "kinetic_energy_and_motion": "Zr 99%"}, {"frequency_cm-1": 213, "symmetry": "Eu", "allowed_in": "infrared", "gruneisen_parameter": 1.53, "slope_cm-1_per_GPa": 1.4, "kinetic_energy_and_motion": "Zr 100%"}, {"frequency_cm-1": 252, "symmetry": "Eu", "allowed_in": "infrared", "gruneisen_parameter": 2.36, "slope_cm-1_per_GPa": 2.4, "kinetic_energy_and_motion": "Zr 98%"}, {"frequency_cm-1": 254, "symmetry": "A2u", "allowed_in": "infrared", "gruneisen_parameter": 2.32, "slope_cm-1_per_GPa": 2.4, "kinetic_energy_and_motion": "Zr 99%"}, {"frequency_cm-1": 320, "symmetry": "A1g", "allowed_in": "Raman", "gruneisen_parameter": 1.29, "slope_cm-1_per_GPa": 1.7, "kinetic_energy_and_motion": "Zr 100%"}, {"frequency_cm-1": 321, "symmetry": "Eg", "allowed_in": "Raman", "gruneisen_parameter": 1.3, "slope_cm-1_per_GPa": 1.7, "kinetic_energy_and_motion": "Zr 100%"}, {"frequency_cm-1": 323, "symmetry": "A1g", "allowed_in": "Raman", "gruneisen_parameter": 1.28, "slope_cm-1_per_GPa": 1.7, "kinetic_energy_and_motion": "Zr 100%"}, {"frequency_cm-1": 427, "symmetry": "Eu", "allowed_in": "infrared", "gruneisen_parameter": 2.06, "slope_cm-1_per_GPa": 3.6, "kinetic_energy_and_motion": "N 93%; stretches Zr–N"}, {"frequency_cm-1": 443, "symmetry": "A2u", "allowed_in": "infrared", "gruneisen_parameter": 1.57, "slope_cm-1_per_GPa": 2.9, "kinetic_energy_and_motion": "N 84%; stretches Zr–N"}, {"frequency_cm-1": 445, "symmetry": "Eu", "allowed_in": "infrared", "gruneisen_parameter": 1.7, "slope_cm-1_per_GPa": 3.1, "kinetic_energy_and_motion": "N 91%; stretches Zr–N"}, {"frequency_cm-1": 447, "symmetry": "A1u", "allowed_in": "neither Raman nor infrared", "gruneisen_parameter": 1.8, "slope_cm-1_per_GPa": 3.3, "kinetic_energy_and_motion": "N 96%; stretches Zr–N"}, {"frequency_cm-1": 455, "symmetry": "A2u", "allowed_in": "infrared", "gruneisen_parameter": 1.98, "slope_cm-1_per_GPa": 3.7, "kinetic_energy_and_motion": "N 74%, C 17%; stretches Zr–N"}, {"frequency_cm-1": 455, "symmetry": "Eu", "allowed_in": "infrared", "gruneisen_parameter": 1.76, "slope_cm-1_per_GPa": 3.3, "kinetic_energy_and_motion": "N 88%; stretches Zr–N"}, {"frequency_cm-1": 499, "symmetry": "Eu", "allowed_in": "infrared", "gruneisen_parameter": 1.43, "slope_cm-1_per_GPa": 2.9, "kinetic_energy_and_motion": "C 95%; stretches Zr–C"}, {"frequency_cm-1": 502, "symmetry": "A2u", "allowed_in": "infrared", "gruneisen_parameter": 1.37, "slope_cm-1_per_GPa": 2.8, "kinetic_energy_and_motion": "C 94%; stretches Zr–C"}, {"frequency_cm-1": 537, "symmetry": "Eu", "allowed_in": "infrared", "gruneisen_parameter": 1.44, "slope_cm-1_per_GPa": 3.2, "kinetic_energy_and_motion": "C 96%; stretches Zr–C"}, {"frequency_cm-1": 542, "symmetry": "A1u", "allowed_in": "neither Raman nor infrared", "gruneisen_parameter": 1.41, "slope_cm-1_per_GPa": 3.2, "kinetic_energy_and_motion": "C 96%; stretches Zr–C"}, {"frequency_cm-1": 543, "symmetry": "Eu", "allowed_in": "infrared", "gruneisen_parameter": 1.41, "slope_cm-1_per_GPa": 3.1, "kinetic_energy_and_motion": "C 98%; stretches Zr–C"}, {"frequency_cm-1": 543, "symmetry": "A2u", "allowed_in": "infrared", "gruneisen_parameter": 1.43, "slope_cm-1_per_GPa": 3.2, "kinetic_energy_and_motion": "C 98%; stretches Zr–C"}, {"frequency_cm-1": 548, "symmetry": "Eu", "allowed_in": "infrared", "gruneisen_parameter": 1.36, "slope_cm-1_per_GPa": 3.1, "kinetic_energy_and_motion": "C 96%; stretches Zr–C"}, {"frequency_cm-1": 638, "symmetry": "A2u", "allowed_in": "infrared", "gruneisen_parameter": 1.23, "slope_cm-1_per_GPa": 3.2, "kinetic_energy_and_motion": "C 81%, N 19%; stretches Zr–C"}, {"frequency_cm-1": 658, "symmetry": "A2u", "allowed_in": "infrared", "gruneisen_parameter": 1.19, "slope_cm-1_per_GPa": 3.2, "kinetic_energy_and_motion": "C 88%; stretches Zr–C"}, {"frequency_cm-1": 658, "symmetry": "Eu", "allowed_in": "infrared", "gruneisen_parameter": 1.19, "slope_cm-1_per_GPa": 3.2, "kinetic_energy_and_motion": "C 88%; stretches Zr–C"}], "bulk_modulus_GPa": 243, "percent_change_of_axes_for_1_percent_of_volume": {"a": 0.33, "c": 0.33}}, "structure": {"cell": {"a": 6.599, "c": 16.167}, "sites": [["Zr", "6c", 0, 0, 0.2489], ["Zr", "18h", 0.1663, 0.8337, 0.0837], ["C", "3a", 0, 0, 0], ["C", "3b", 0, 0, 0.5], ["C", "9d", 0.5, 0, 0.5], ["N", "9e", 0.5, 0, 0]], "relaxed_in": "r²SCAN", "starting_structure": "a guess, made by putting other elements into another crystal's structure, and relaxing or resizing it with learned potentials"}, "ground_state": {"method": "r²SCAN", "program": "dft", "energy_above_hull_meV_per_atom": 6, "magnetic_order": "none"}, "notes_on_the_results": {"notes": ["If it's really a metal, free electrons largely hide the infrared lines.", "A separate calculation of its harmonic spectrum, by frozen waves, found no imaginary mode at its own wavevectors."]}, "run_times": {"this_property": ["r²SCAN relaxation in a fixed cell, 5 runs (16 atoms, 432 k-points): from 6 s (2 steps) to 21 s (3 steps) on 16 vCPUs, summing to 58 s.", "r²SCAN DFPT Γ-point phonons with their ground state, 3 runs (16 atoms, 432 k-points): 19 to 26 min each on 16 vCPUs, summing to 70 min.", "Together these used 19 vCPU-hours."]}}